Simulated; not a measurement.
{"formula": "Sr3Pt2Ge4", "space_group": "C2/m", "property": "electric field gradients and quadrupole couplings", "method": {"name": "r²SCAN", "program": "dft", "known_error": "These runs use's own PAW data, which differ from the ground state's."}, "notes": ["The gradients are for atoms at rest. Vzz is the tensor's principal value of largest size. A coupling is the size of eQVzz/h, for the isotope's tabulated quadrupole moment Q (Stone, IAEA, INDC(NDS)-0833, 2021). A site's number counts its element's sites in the structure's order.", "Spin–orbit coupling is left out, which can move the gradients at and beside Pt. In our tests it moved some heavy elements' by next to nothing, and Bi's in Bi₂Se₃ by over half.", "We haven't compared a gradient at Pt with measurement, so the known error doesn't cover it."], "caution": "Some of these results are doubtful; see the notes after them.", "values": {"sites": {"Sr1": {"Vzz_1e21_V_per_m2": 3.64, "asymmetry": 0.98, "isotope": "87Sr", "quadrupole_coupling_size_MHz": 26.8, "highest_NQR_line_MHz": 4.1}, "Sr2": {"Vzz_1e21_V_per_m2": -3.3, "asymmetry": 0.09, "isotope": "87Sr", "quadrupole_coupling_size_MHz": 24.4, "highest_NQR_line_MHz": 4.06}, "Pt": {"Vzz_1e21_V_per_m2": 20.3, "asymmetry": 0.97, "Vzz_axis": "at 90° to its shortest bond (to Ge)"}, "Ge1": {"Vzz_1e21_V_per_m2": -4.71, "asymmetry": 0.48, "isotope": "73Ge", "quadrupole_coupling_size_MHz": 22.3, "highest_NQR_line_MHz": 3.65}, "Ge2": {"Vzz_1e21_V_per_m2": 7.55, "asymmetry": 0.21, "isotope": "73Ge", "quadrupole_coupling_size_MHz": 35.8, "highest_NQR_line_MHz": 5.94}}}, "structure": {"cell": {"a": 12.066, "b": 4.153, "c": 8.895, "beta": 97.08}, "sites": [["Sr", "2a", 0, 0, 0], ["Sr", "4i", 0.3312, 0, 0.3367], ["Pt", "4i", 0.3907, 0, 0.7221], ["Ge", "4i", 0.0524, 0, 0.386], ["Ge", "4i", 0.2804, 0, 0.9356]], "relaxed_in": "r²SCAN", "starting_structure": "a calculated one from the Alexandria database"}, "ground_state": {"method": "r²SCAN", "program": "dft", "energy_above_hull_meV_per_atom": 17, "magnetic_order": "none"}, "notes_on_the_results": {"notes": ["By Löwdin's projections in the DFT code, Pt's d orbitals hold 9.04 electrons, and dxy + dx²−y² − (dxz + dyz)/2 − dz² is −0.17, with z along the axis of Vzz. These counts move charge from anions to cations, so they compare only between sites with like neighbours, and to about 0.03 electron. A positive imbalance makes Vzz more positive, but uneven p orbitals, which aren't counted, often outweigh it.", "The gradient at Pt is what is left of large parts that cancel.", "At Sr1, Sr2, Ge1 and Ge2, a coarser mesh of k-points may change the gradient by up to a quarter, or by 0.04 × 10²¹ V/m² where it is small.", "Where the asymmetry is near 1, Vzz's sign and axis say little."]}, "run_times": {"this_property": ["r²SCAN single point with electric field gradients (9 atoms, 1,920 k-points): 44 s on 16 vCPUs (Intel Xeon).", "r²SCAN single point with electric field gradients on a coarser k-mesh as a check (9 atoms, 810 k-points): 87 s on 4 vCPUs (Intel Xeon).", "r²SCAN single point (9 atoms, 432 k-points): 15 s on 16 vCPUs (AMD EPYC).", "Together these used 22 vCPU-minutes."]}}